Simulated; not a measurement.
{"formula": "La3MnGaS7", "space_group": "P6_3", "property": "phonon spectrum", "method": {"name": "harmonic phonons by finite displacements in r²SCAN", "program": "The DFT code for the forces and phonopy 4.13 for the interpolation, with our own scripts for the force constants and sums", "known_error": "In our tests of r²SCAN on magnetic insulators, mostly with a U, the highest optical frequency at Γ, without any longitudinal shift, was typically 1% from the measured one and at worst 35% (17 crystals), and the entropy, which lacks the spins' part, up to 22% too low (4)."}, "notes": ["The force constants are from frozen waves at 4 distinct wavevectors, on a superlattice that is at least 12 Å across.", "The LO–TO splitting is from Born charges and ε∞ found by perturbation theory with PBEsol+U, on the crystal as relaxed in PBEsol+U, with a U of 3.9 eV on Mn, so the longitudinal modes and the highest frequency are less sure than the rest.", "The optical frequencies at Γ are without the shift of the longitudinal modes.", "The sums over the modes are given whether or not the crystal survives to each temperature, and leave out anharmonicity, thermal expansion and the spins' part.", "An instability between the calculated wavevectors could be missed, as could a weak one to a uniform strain.", "The Debye temperature is that of a Debye spectrum with the same mean frequency, and can lie far from the usual one, which rests on the sound waves.", "The dispersion's lines are in the reciprocal axes of the conventional cell, and run from Γ up to the wave that doubles the primitive cell. A point with * is interpolated, which is least sure for the lowest branches, and can make a real mode imaginary. At ζ = 0 the longitudinal modes have their shift for that direction.", "The remaining notes are on the crystal's structure and ground state.", "r²SCAN can choose the wrong magnetic order, or give one to a crystal that really has none."], "caution": "The crystal's structure or ground state is in some doubt; see the notes after the results.", "structure": {"cell": {"a": 10.266, "c": 6.068}, "sites": [["La", "6c", 0.1394, 0.3748, 0], ["Mn", "2a", 0, 0, 0.2186], ["Ga", "2b", "1/3", "2/3", 0.5814], ["S", "2b", "1/3", "2/3", 0.2131], ["S", "6c", 0.0883, 0.2334, 0.4602], ["S", "6c", 0.1003, 0.5823, 0.7291]], "relaxed_in": "r²SCAN", "starting_structure": "a measured one from the Crystallography Open Database"}, "values": {"has_imaginary_modes": false, "highest_frequency_cm-1": 389, "optical_frequencies_at_gamma_cm-1": [52, 72, 72, 74, 74, 77, 79, 80, 80, 85, 90, 90, 99, 99, 113, 113, 118, 118, 128, 128, 135, 136, 136, 136, 137, 155, 155, 157, 165, 175, 175, 180, 182, 189, 189, 193, 195, 195, 200, 200, 206, 212, 212, 216, 216, 220, 220, 234, 236, 242, 244, 244, 249, 249, 249, 263, 266, 271, 271, 288, 288, 332, 332, 339, 342, 342, 342, 378, 380], "highest_longitudinal_frequency_at_gamma_cm-1": 389, "frequencies_at_zone_boundary_cm-1": {"M": [42, 44, 47, 49, 66, 68, 71, 72, 77, 81, 82, 83, 88, 89, 92, 97, 97, 100, 115, 117, 118, 122, 126, 131, 137, 137, 142, 148, 149, 153, 154, 165, 178, 179, 183, 184, 188, 190, 192, 193, 199, 203, 204, 207, 210, 214, 215, 219, 221, 225, 231, 238, 242, 243, 247, 249, 256, 261, 262, 270, 279, 286, 289, 292, 332, 339, 340, 342, 348, 350, 379, 379], "A": [51, 51, 55, 55, 70, 70, 70, 70, 74, 74, 92, 92, 93, 93, 95, 95, 107, 107, 115, 115, 116, 116, 131, 131, 136, 136, 136, 136, 165, 165, 165, 165, 170, 170, 185, 185, 186, 186, 188, 188, 198, 198, 198, 198, 214, 214, 220, 220, 222, 222, 230, 230, 245, 245, 253, 253, 256, 256, 270, 270, 275, 275, 283, 283, 334, 334, 337, 337, 341, 341, 386, 386], "L": [52, 52, 58, 58, 67, 67, 72, 72, 79, 79, 82, 82, 89, 89, 102, 102, 107, 107, 118, 118, 124, 124, 126, 126, 131, 131, 141, 141, 160, 160, 166, 166, 176, 176, 181, 181, 186, 186, 188, 188, 199, 199, 203, 203, 210, 210, 218, 218, 221, 221, 228, 228, 247, 247, 249, 249, 256, 256, 270, 270, 278, 278, 284, 284, 335, 335, 337, 337, 342, 342, 385, 385]}, "dispersion_cm-1": {"(ζ, 0, 0)": {"ζ = 0": [0, 0, 0, 52, 72, 72, 74, 74, 77, 79, 80, 80, 85, 90, 90, 99, 99, 113, 114, 118, 118, 128, 128, 135, 136, 136, 137, 142, 155, 157, 159, 165, 175, 175, 180, 182, 189, 189, 193, 195, 197, 200, 206, 212, 212, 216, 216, 216, 220, 228, 234, 236, 242, 244, 249, 249, 249, 263, 266, 271, 271, 286, 288, 290, 332, 339, 341, 342, 342, 348, 378, 380], "ζ = 1/4*": [26, 26, 42, 53, 65, 69, 72, 74, 76, 77, 79, 82, 85, 91, 93, 98, 98, 111, 114, 117, 118, 125, 127, 133, 136, 137, 139, 144, 154, 155, 155, 165, 177, 178, 180, 184, 188, 190, 192, 195, 198, 201, 206, 210, 210, 215, 215, 218, 221, 227, 231, 238, 240, 243, 247, 250, 254, 261, 262, 271, 276, 286, 289, 291, 332, 339, 340, 342, 345, 349, 378, 380], "ζ = 1/2": [42, 44, 47, 49, 66, 68, 71, 72, 77, 81, 82, 83, 88, 89, 92, 97, 97, 100, 115, 117, 118, 122, 126, 131, 137, 137, 142, 148, 149, 153, 154, 165, 178, 179, 183, 184, 188, 190, 192, 193, 199, 203, 204, 207, 210, 214, 215, 219, 221, 225, 231, 238, 242, 243, 247, 249, 256, 261, 262, 270, 279, 286, 289, 292, 332, 339, 340, 342, 348, 350, 379, 379]}, "(ζ, ζ, 0)": {"ζ = 0": [0, 0, 0, 52, 72, 72, 74, 74, 77, 79, 80, 80, 85, 90, 90, 99, 99, 113, 114, 118, 118, 128, 128, 135, 136, 136, 137, 142, 155, 157, 159, 165, 175, 175, 180, 182, 189, 189, 193, 195, 197, 200, 206, 212, 212, 216, 216, 216, 220, 228, 234, 236, 242, 244, 249, 249, 249, 263, 266, 271, 271, 286, 288, 290, 332, 339, 341, 342, 342, 348, 378, 380], "ζ = 1/3*": [43, 52, 54, 54, 59, 59, 72, 73, 73, 81, 81, 84, 90, 94, 94, 96, 100, 104, 104, 117, 117, 120, 128, 128, 136, 142, 142, 146, 150, 150, 159, 159, 179, 182, 182, 185, 187, 187, 194, 194, 198, 204, 205, 205, 211, 214, 214, 221, 223, 223, 226, 240, 242, 242, 249, 249, 254, 260, 263, 275, 275, 287, 287, 292, 332, 339, 339, 346, 347, 347, 379, 379], "ζ = 1/2": [42, 44, 47, 49, 66, 68, 71, 72, 77, 81, 82, 83, 88, 89, 92, 97, 97, 100, 115, 117, 118, 122, 126, 131, 137, 137, 142, 148, 149, 153, 154, 165, 178, 179, 183, 184, 188, 190, 192, 193, 199, 203, 204, 207, 210, 214, 215, 219, 221, 225, 231, 238, 242, 243, 247, 249, 256, 261, 262, 270, 279, 286, 289, 292, 332, 339, 340, 342, 348, 350, 379, 379]}, "(0, 0, ζ)": {"ζ = 0": [0, 0, 0, 54, 72, 72, 74, 74, 79, 80, 80, 81, 85, 90, 90, 99, 99, 113, 113, 118, 118, 128, 128, 135, 136, 136, 136, 155, 155, 157, 165, 175, 175, 180, 182, 182, 189, 189, 195, 195, 197, 200, 200, 212, 212, 212, 216, 216, 220, 220, 234, 242, 244, 244, 249, 249, 249, 254, 266, 271, 271, 278, 288, 288, 332, 332, 340, 341, 342, 342, 380, 389], "ζ = 1/4*": [37, 37, 59, 60, 60, 61, 64, 70, 81, 81, 83, 84, 90, 92, 95, 98, 100, 112, 113, 116, 120, 125, 131, 132, 133, 134, 136, 154, 156, 157, 162, 171, 176, 180, 182, 188, 189, 189, 190, 192, 199, 199, 200, 201, 205, 211, 213, 219, 222, 227, 228, 238, 244, 247, 248, 252, 253, 255, 268, 269, 274, 280, 284, 286, 331, 334, 339, 340, 341, 341, 382, 388], "ζ = 1/2": [51, 51, 55, 55, 70, 70, 70, 70, 74, 74, 92, 92, 93, 93, 95, 95, 107, 107, 115, 115, 116, 116, 131, 131, 136, 136, 136, 136, 165, 165, 165, 165, 170, 170, 185, 185, 186, 186, 188, 188, 198, 198, 198, 198, 214, 214, 220, 220, 222, 222, 230, 230, 245, 245, 253, 253, 256, 256, 270, 270, 275, 275, 283, 283, 334, 334, 337, 337, 341, 341, 386, 386]}}, "density_of_states": {"bin_width_cm-1": 20, "percent_of_modes": [0, 1, 5, 8, 9, 7, 8, 5, 5, 11, 9, 6, 8, 5, 4, 0, 5, 4, 1, 2]}, "mean_frequency_cm-1": 185, "mean_frequency_by_element_cm-1": {"La": 104, "Mn": 142, "Ga": 186, "S": 226}, "debye_temperature_of_the_mean_frequency_K": 355, "widest_gap_cm-1": 39, "branch_groups": [{"branches": 64, "range_cm-1": [0, 292], "kinetic_energy_percent": {"S": 56, "La": 28}}, {"branches": 6, "range_cm-1": [331, 350], "kinetic_energy_percent": {"S": 81, "Ga": 18}}, {"branches": 2, "range_cm-1": [378, 389], "kinetic_energy_percent": {"S": 76, "Ga": 23}}], "zero_point_energy_meV_per_atom": 34.4, "vibrational_free_energy_meV_per_atom": {"50 K": 34, "100 K": 30, "200 K": 12, "298 K": -16, "600 K": -145, "1000 K": -376}, "vibrational_entropy_J_per_K_mol_atoms": {"50 K": 3.4, "100 K": 10.6, "200 K": 23.2, "298 K": 32.1, "600 K": 48.8, "1000 K": 61.4}, "isochoric_heat_capacity_J_per_K_mol_atoms": {"50 K": 6.6, "100 K": 14.6, "200 K": 21.1, "298 K": 23.1, "600 K": 24.5, "1000 K": 24.8}, "isochoric_specific_heat_at_298_K_J_per_g_K": 0.361, "mean_on_site_force_constant_N_per_m": {"La": 110, "Mn": 73, "Ga": 190, "S": 107}, "rms_displacement_along_one_axis_at_298_K_Å": {"La": 0.094, "Mn": 0.102, "Ga": 0.093, "S": 0.095}, "rms_displacement_along_one_axis_at_0_K_Å": {"La": 0.038, "Mn": 0.05, "Ga": 0.043, "S": 0.053}, "rms_displacement_by_axis_at_298_K_Å": {"La": {"c": 0.103, "perpendicular to c": 0.089}, "Mn": {"c": 0.098, "perpendicular to c": 0.104}, "Ga": {"c": 0.082, "perpendicular to c": 0.098}, "S": {"c": 0.098, "perpendicular to c": 0.093}}}, "ground_state": {"method": "r²SCAN", "program": "dft", "energy_above_hull_meV_per_atom": 0, "magnetic_order": "antiferromagnetic"}, "notes_on_the_results": {"notes": ["The zone's boundary is listed only where a wave doubles the cell. The softest mode there has 72% of its kinetic energy on La and 20% on S, and moves the atoms mostly perpendicular to c. La moves furthest.", "The forces are those of its calculated antiferromagnetic order at 0 K.", "The remaining notes are on the crystal's structure and ground state.", "Without a U, the gap in r²SCAN of a compound with moments on an open d shell can be several times too narrow."]}, "run_times": {"this_property": ["r²SCAN single point, 109 runs (spin-polarised): from 55 s to 3.8 min (both of those: 24 atoms, 72 k-points) on 16 vCPUs, summing to 4.5 h.", "PBEsol+U single point (24 atoms, 36 k-points, spin-polarised): 56 s on 4 vCPUs (AMD EPYC).", "PBEsol+U single point (24 atoms, 112 k-points, spin-polarised): 26 s on 16 vCPUs (AMD EPYC).", "PBEsol+U relaxation (24 atoms, 36 k-points, spin-polarised, 6 steps): 31 s on 16 vCPUs (AMD EPYC).", "PBEsol+U single point with band energies, 3 runs (24 atoms, 112 k-points, spin-polarised): from 54 s (bands at 26 k-points) to 62 s (bands at 42 k-points) on 16 vCPUs (AMD EPYC), summing to 2.9 min.", "PBEsol+U DFPT permittivity and Born charges with their ground state (24 atoms, 45 k-points, 288-point k-mesh for the field's response in a reduced basis, spin-polarised): 10 min on 32 vCPUs (Intel Xeon).", "phonopy, phonon spectrum and thermal properties from given force constants (24 atoms): 5 s on 4 vCPUs (AMD EPYC).", "phonopy, phonon density of states from given force constants (24 atoms): 3 s on 4 vCPUs (AMD EPYC).", "phonopy, phonon dispersion from given force constants (24 atoms): 2 s on 4 vCPUs (AMD EPYC).", "Together these used 78 vCPU-hours."]}}